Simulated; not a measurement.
{"formula": "Cs2CuNiCl6", "space_group": "I4/mmm", "property": "magnetic ground state among collinear orders", "method": {"name": "r²SCAN+U+rVV10 (U = 2.4 eV on Ni)", "program": "dft", "known_error": "On oxides and halides with a U in our tests, it told rightly whether a magnet has a net moment or is an antiferromagnet in 158 of 184, missed measured ordered moments by 0.3 μB on average, and gave an order to 10 of 11 that really have none. Its competing phases and elements may have used any of our builds. Put on one zero, their energies agreed within 0.13 meV per atom in nine of ten, but about one magnetic run in fifty ended in another state."}, "notes": ["The moments are spins alone, and a site's is that within a sphere whose radius is about 0.4 of its atom's shortest bond.", "A label such as Cl2 counts that element's sites, in the structure's order.", "r²SCAN binds monovalent Cu in halides too weakly against divalent Cu and the metal, by 0.3 to 0.5 eV for each Cu atom in our tests against measurement. So it makes the real CuCl, CuBr and CuI unstable, and halides with less Cu too stable."], "caution": "Some of these results are doubtful; see the notes after them.", "structure": {"cell": {"a": 6.86, "c": 10.491}, "sites": [["Cs", "4d", 0, 0.5, 0.25], ["Cu", "2a", 0, 0, 0], ["Ni", "2b", 0, 0, 0.5], ["Cl", "4e", 0, 0, 0.2825], ["Cl", "8h", 0.2379, 0.2379, 0]], "relaxed_in": "r²SCAN+U+rVV10 (U = 2.4 eV on Ni)", "starting_structure": "a calculated one from the Alexandria database"}, "values": {"magnetic_order": "antiferromagnetic", "kind_of_order_is_decided_in_this_method": false, "net_moment_μB_per_formula_unit": 0.0, "site_moments_μB": {"Cu": [0.5, -0.5], "Ni": [1.62, -1.62], "Cl2": [0.04, -0.04]}, "list_of_orders_from_another_structure_or_filling": [{"order": "parallel spins on Ni with Cu opposed", "energy_meV_per_magnetic_atom": 0}, {"order": "the ground state's order (spins opposed in half of the Ni–Ni pairs at 6.95 Å and all at 7.03 Å)", "energy_meV_per_magnetic_atom": 17.7}, {"order": "spins opposed in half of the Ni–Ni pairs at 6.95 Å and half at 7.03 Å", "energy_meV_per_magnetic_atom": 44}, {"order": "spins opposed in all of the Ni–Ni pairs at 6.95 Å and none at 7.03 Å", "energy_meV_per_magnetic_atom": 61}]}, "ground_state": {"method": "r²SCAN+U+rVV10", "program": "dft", "energy_above_hull_meV_per_atom": 48}, "notes_on_the_results": {"notes": ["The lowest orders lie so close that the rougher and the final runs rank them differently, so the kind of order isn't decided.", "By their coarse meshes of k-points, the list's energies can be several meV off.", "The runs in the list of orders had another structure, spin state or filling of the orbitals than the ground state, so their energies don't measure the coupling of its spins.", "The crystal's relaxation moved far from the starting structure.", "Spins are opposed in all of the Cu–Ni pairs at 4.85 Å and in none at 5.25 Å. The spins form alternating (100) layers, 3.4 Å apart. In the usual tetragonal axes of the undistorted crystal, they are (112) layers. The pairs that Cl bridges at over 140° are Cu–Cl–Ni at 4.85 Å (180°), all opposed; and Cu–Cl–Ni at 5.25 Å (180°), all parallel.", "This is the lowest state found from nine collinear starts. The list's distances and energies, per Cu or Ni atom, are from rougher runs with fewer k-points, on the structure to which parallel spins first relaxed. With the two compared states relaxed and with the full k-points, this state lies 1.4 meV per Cu or Ni atom below the state whose large Ni spins are parallel. The list leaves out further states, from +62 up. In the list, the states at 0 and +61 are metals.", "This order ends lower than in the list, after a relaxation that strains the crystal by up to 5.4% and shifts atoms by up to 0.22 Å.", "Parallel spins gain 77 meV per Cu or Ni atom by a distortion that changes the crystal's symmetry, to which an opposed order led, and the comparison allows for that.", "The crystal has moments on Cu, which has no U, and in our tests on such compounds the gap in r²SCAN+U+rVV10 was typically a third of HSE06's."]}}